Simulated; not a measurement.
{"formula": "Fe2ZnAl3", "space_group": "P4/mmm", "property": "optical response and colour of a metal", "method": {"name": "r²SCAN", "program": "dft", "known_error": "In our tests on 21 metals, its reflectance near 633 nm missed the measured one by 4 percentage points in the median, but by 19 to 28 in copper, TiN and AuAl₂, and in an earlier test by 38 in VN."}, "notes": ["The spectrum is that of independent particles, without local fields or spin–orbit coupling. The free electrons' damping isn't calculated, but taken as 0.1 eV. The transitions between bands are smeared by 0.1 eV, and their lifetimes, which would smooth peaks and dips, are left out.", "A reflectance is a flat surface's at normal incidence, and the colour is that of its mirror reflection in daylight. They and ε are means over polarisations. The film is free-standing and has that mean ε, and the sunlight is AM1.5G. The sphere is far smaller than the wavelength, and a value for a range is a mean over photon energy. The dip is the lowest clear local minimum from 390 to 750 nm, and its place is only rough.", "These are the figures of the magnetic order that is given, and can change much with that order. The plasma energy and colour can be far off if the moments are false.", "The lowest plasmon is taken as the first energy at which ε₁ rises through zero with an ε₂ under 2, or under 5 if that zero is sharp. The strongest peak of energy loss can lie far higher. Over 8 eV ε₁ often grazes zero, so the plasmon can be many eV wide, and another zero could have counted. Its energy hasn't been tested against measurement.", "The remaining notes are on the crystal's structure and ground state.", "r²SCAN puts the magnetic metals Cr, Fe and Co too low in energy beside many of their compounds, so one that has been made can seem unstable, most of all where that element is among its competing phases.", "r²SCAN can give a metal moments that are too large, or that the real one lacks, and can choose the wrong order."], "structure": {"cell": {"a": 2.963, "c": 8.747}, "sites": [["Fe", "2g", 0, 0, 0.3346], ["Zn", "1a", 0, 0, 0], ["Al", "1d", 0.5, 0.5, 0.5], ["Al", "2h", 0.5, 0.5, 0.1906]], "relaxed_in": "r²SCAN", "starting_structure": "a calculated one from the Alexandria database"}, "values": {"unscreened_plasma_energy_of_free_electrons_eV": 3.53, "least_unscreened_plasma_energy_over_polarisations_eV": 1.8, "polarisation_of_plasmon_and_onset": "across c", "lowest_plasmon_eV": 18.5, "interband_onset_eV": null, "reflectance_percent": {"450 nm": 47, "550 nm": 52, "633 nm": 53, "650 nm": 52}, "permittivity_at_633_nm": {"ε1": 3.2, "ε2": 21}, "dip_in_reflectance": {"wavelength_nm": 480, "reflectance_percent": 45}, "interband_ε2": {"0.5 eV": 63, "0.75 eV": 41, "1 eV": 35, "1.25 eV": 32, "1.5 eV": 22, "2 eV": 22, "3 eV": 16, "5 eV": 10}, "colour_CIELAB": {"L*": 77, "a*": 3, "b*": 5, "C*": 5}, "sunlight_absorbed_by_an_opaque_piece_percent": 44, "daylight_through_a_10_nm_film_percent": 26, "width_of_hyperbolic_range_eV": 0.0, "absorption_of_a_small_sphere_in_water_um2_per_um3": {"400 to 700 nm": 14, "700 to 1350 nm": 5.3}, "mean_interband_ε2_from_800_to_2500_nm": 37}, "ground_state": {"method": "r²SCAN", "program": "dft", "energy_above_hull_meV_per_atom": 81, "magnetic_order": "antiferromagnetic"}, "notes_on_the_results": {"notes": ["The free electrons' plasma energy is 3.53 eV (4.1 across c and 1.8 along c). The plasmon is given for light polarised across c, where the crystal conducts best. That polarisation's ε₁ first rises through zero at 1.70 eV, but with an ε₂ of 20 that is too damped to count as a plasmon. The lowest zero that is sharp, or has little loss, is the plasmon at 18.50 eV.", "Up to 8 eV, the mean ε₂ of the transitions between bands has a local peak of 13 at 5.2 eV. For light polarised across c, the ε₂ of the transitions between bands is already over 1 at 0.3 eV, the lowest energy that is looked at, so no onset is given. A clear window, in which it stays under 1 just above the plasmon, is looked for only where the plasmon lies under 5 eV.", "At 633 nm, depending on the polarisation, it reflects 54% across c and 51% along c, a contrast of 3 points.", "Between 0.5 and 5 eV, a small sphere of it in water absorbs with its most prominent peak at 4.80 eV, where its cross-section for each volume is 50 μm² per μm³ and ε is −1.6 + 9.7i for the polarisation that absorbs most. The sphere's plasmon needs ε₁ near −3.5 and a small ε₂.", "From 0.3 eV, the lowest energy that is looked at, to 1.27 eV, ε₁ is negative for one polarisation and positive for another, and that is the widest of several such stretches. But to count as hyperbolic it has to be larger in size than ε₂ in both, and no such range is 0.05 eV wide. Within that stretch it comes nearest at 0.51 eV, where ε is −42 + 82i across c and 26 + 52i along c."]}, "run_times": {"this_property": ["r²SCAN single point with independent-particle optics (12 atoms, 576 k-points, 123 bands, k·p interpolation between the k-points, spin-polarised): 45 s on 16 vCPUs (AMD EPYC)."]}}